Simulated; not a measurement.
{"formula": "TiNbN2", "space_group": "P4/mmm", "property": "dilute substitutional solute", "of": {"solute": "Ba"}, "method": {"name": "r²SCAN supercell, relaxed in a fixed cell and corrected for its strain", "program": "dft", "known_error": "In pure non-magnetic metals, plain r²SCAN missed 22 measured heats of solution by 0.13 eV on average and up to 0.5, 32 changes of volume by 0.6 Å³ and up to 3.8, with transition metals' the worst, and 18 bindings with a vacancy by 0.07 eV and up to 0.2, and all three heats at saturation were 0.3 to 0.7 eV too high; no compound was checked."}, "notes": ["One atom of Ba took the place of one of Ti or Nb or N in a supercell of 72 atoms that repeats every 9.7 Å, and the atoms were relaxed in the fixed cell. Each of four unlike sites was calculated.", "No site between the atoms was calculated. Each relaxation kept its starting symmetry, so a lower form with less would have been missed. Zero-point motion and the entropy of vibrations are left out.", "An element's sites are numbered in the order in which the structure lists them."], "caution": "Some of these results are doubtful; see the notes after them.", "structure": {"cell": {"a": 3.066, "c": 4.324}, "sites": [["Ti", "1a", 0, 0, 0], ["Nb", "1d", 0.5, 0.5, 0.5], ["N", "1b", 0, 0, 0.5], ["N", "1c", 0.5, 0.5, 0]], "relaxed_in": "r²SCAN", "starting_structure": "an ordered model of a disordered alloy, made by putting other elements into a structure from the Materials Project or the Crystallography Open Database and relaxing it with the learned potential PET-OMat"}, "values": {"replaces": "Ti", "heat_of_solution_from_its_element_eV": 3.57, "chemical_potential_of_the_replaced_atom_for_that_heat_from_its_element_eV": -2.86, "heat_of_solution_at_saturation_eV": 4.97, "change_of_volume_Å3_per_solute_atom": 17.2}, "ground_state": {"method": "r²SCAN", "program": "dft", "energy_above_hull_meV_per_atom": 119, "magnetic_order": "none"}, "notes_on_the_results": {"notes": ["Its heat of solution on Ti is 3.57 eV, counted from bcc Ba (space group Im-3m). That is for the growth of the host that favours the solute most, with a chemical potential, counted from the element at 0 K, of −2.86 eV for Ti, in equilibrium with N₂ gas at 1000 K and 1 bar and solid NbN (structure by analogy). It would be 3.98 eV on Nb, 11.34 eV on N2 and 12.33 eV on N1, in the growth that favours each. So those differences aren't site preferences. In a growth in which the host is poorest in Ti, the Ba prefers the site of Ti to that of Nb by 0.41 eV. In a growth in which the host is poorest in Nb, the Ba prefers the site of Ti to that of Nb by 0.41 eV. In a growth in which the host is poorest in N, the Ba prefers the site of Ti to that of Nb by 0.41 eV. At saturation the heat on Ti is 4.97 eV, with chemical potentials, counted from the elements at 0 K, of −0.24 eV for Ba and −1.69 eV for Ti, in equilibrium with solid NbN (structure by analogy) and solid Ba₂NbN₃ from the Materials Project. That heat depends on how stable solid NbN really is, for which only a predicted structure was used. The higher that is, the less dissolves. The host lies 119 meV per atom above its competing phases, which set the chemical potentials. Its own atoms' are on average that much higher, and one element's may be several times that, which would shift the heats.", "Relaxing moves the nearest atoms: 6 N by 0.29 Å outwards on average. By the cell's stress and the host's bulk modulus, each atom of Ba would swell the crystal by 17.2 Å³, or 170% of a mean atom's volume. For the fixed cell's strain, 0.26 eV has been taken off its energy there. For so large a misfit, larger cells changed the heats by up to 0.2 eV in our tests. No moment was put on the solute.", "The remaining notes are on the crystal's structure and ground state.", "Another structure of this formula, one from the Materials Project in space group R-3m, lies 20 meV per atom below the crystal."]}, "run_times": {"this_property": ["Choice of a supercell: 6 s on 16 vCPUs (Intel Xeon).", "r²SCAN single point (4 atoms, 3,888 k-points): 26 s on 4 vCPUs (AMD EPYC 9R45).", "r²SCAN single point, 14 runs: from 14 s (4 atoms, 3,888 k-points) to 3.5 min (72 atoms, 6×6×6 k-mesh) on 16 vCPUs (AMD EPYC), summing to 32 min.", "r²SCAN relaxation in a fixed cell, 8 runs (72 atoms, 3×3×3 k-mesh): from 58 s (7 steps) to 1.8 min (13 steps) on 16 vCPUs (AMD EPYC), summing to 11 min.", "Together these used 12 vCPU-hours.", "Its runs, timed or not, include those on the perfect crystal, but not any shared ones behind its elements' energies and its competing phases."]}}